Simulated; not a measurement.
{"formula": "KAgNpS3", "space_group": "Cmcm", "property": "Mössbauer parameters", "of": {"nucleus": "237Np"}, "method": {"name": "r²SCAN", "program": "dft", "known_error": "In our tests its isomer shifts missed 6 measured ones by 6 mm/s on average, of a range of 92."}, "notes": ["The parameters are for atoms at rest. They are calculated with harder PAW data than usual. Velocities are for the γ ray of 59.54 keV. The coupling is eQVzz, for the ground level's tabulated quadrupole moment Q of +3886 mb (Stone, IAEA, INDC(NDS)-0833, 2021).", "The isomer shift is against NpAl₂, from the density at the nucleus by a straight line that is fitted to the measured shifts of 6 sites. So few sites, of which only one is in a metal, make the known error itself unsure. The one of Np(VI) was missed by 16 mm/s when it was left out of the fit. We haven't compared this nucleus's calculated couplings with measured ones.", "Spin–orbit coupling is left out, which can move the gradients at and beside Np. In our tests it moved some heavy elements' by next to nothing, and Bi's in Bi₂Se₃ by over half.", "The gradients are those of the magnetic state, whose order, uneven filling of the orbitals or slight distortion can give a site a gradient or an asymmetry that the structure's symmetry forbids.", "The remaining notes are on the crystal's structure and ground state.", "A partly filled 5f shell has several states in r²SCAN, and a calculation can end in one that is up to 0.1 eV per atom above the lowest, with another gap and another ranking of the magnetic orders.", "The ground state's moments on neptunium are the spins alone, without the orbital moments that spin–orbit coupling brings. The real moments on neptunium, and their order, may be quite different, or they may vanish.", "r²SCAN puts the filled 5f levels of neptunium too high and the empty ones too low, so the real gap may be much wider than r²SCAN's.", "With spin–orbit coupling a gap in r²SCAN is usually too narrow, so it needn't be nearer the real one than the gap without.", "r²SCAN can choose the wrong magnetic order, or give one to a crystal that really has none."], "caution": "The crystal's structure or ground state is in some doubt; see the notes after the results.", "structure": {"cell": {"a": 4.104, "b": 14.027, "c": 10.491}, "sites": [["K", "4c", 0, 0.2612, 0.25], ["Ag", "4c", 0, 0.5465, 0.25], ["Np", "4a", 0, 0, 0], ["S", "4c", 0, 0.9382, 0.25], ["S", "8f", 0, 0.3743, 0.5404]], "relaxed_in": "r²SCAN", "starting_structure": "a measured one from the Crystallography Open Database"}, "values": {"sites": {"Np": {"isomer_shift_mm_per_s": 2, "quadrupole_coupling_mm_per_s": null}}}, "ground_state": {"method": "r²SCAN", "program": "dft", "energy_above_hull_meV_per_atom": 0, "magnetic_order": "ferromagnetic", "kind_of_order_is_decided_in_this_method": false}, "notes_on_the_results": {"notes": ["At Np the calculation gives a quadrupole coupling eQVzz of −32.39 mm/s, from Vzz = −16.6 along a and η = 0.54, with Vzz in 10²¹ V/m².", "No quadrupole coupling is given as a value, since the f shell may be partly filled, and this calculation can't be relied on for which of its orbitals are filled.", "No hyperfine field is given, since at Np it usually comes mostly from the 5f electrons' orbital moment, which needs spin–orbit coupling.", "The remaining notes are on the crystal's structure and ground state.", "The magnetic order is undecided, since the lowest states are too close to rank with confidence."]}, "run_times": {"this_property": ["r²SCAN single point with electric field gradients (12 atoms, 144 k-points, spin-polarised, 800 eV cutoff): 5.6 min on 16 vCPUs (AMD EPYC)."]}}